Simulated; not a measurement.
{"material": "amorphous SiO₂/largely crystalline HfO₂ with an oxide layer of 50% Ra and 50% Th", "family": "dipole layers between amorphous silica and largely crystalline hafnia", "design": {"dopant": "Ra", "codopant": "Th", "share": 50}, "added_cations_1e14_per_cm2": {"Ra": 3.63, "Th": 3.63}, "method": "Learned potentials made this structure. NEP89 quenched the two films, and PET-MAD relaxed them, and then, with every mass set to 25 u, melted the middle of the stack at 5000 K, held it at 3200 K for 4.5 ps, cooled it to 1400 K in 9 ps and then to 100 K, and relaxed it. r²SCAN at 500 eV (PAW, Γ point, dipole correction) then relaxed it for up to 12 steps, towards 0.12 eV/Å. Atoms tagged 0 stayed where the potentials put them, and those tagged 2 moved as one body. The undoped stacks' and crystalline oxides' values were calculated beforehand in the DFT code, with the same PAW files. A threshold shift is the vacuum step of a blank, which is the same stack with a layer of HfO₂, less this stack's.", "check_against_measurements": "This method missed its check: for six elements, differences between mean shifts were 0.32 V off, where 0.25 was allowed and predicting no change gives 0.44. That supports a large change's direction, and not its size. The other quantities are unchecked. No measured shift was compared for Ra. No measured shift was compared for Th.", "limits": "There is no silicon channel, gate metal or fixed charge, and the layer was put at the interface by hand. The potentials have no explicit long-range electrostatics. PET-MAD's energies favour large dipoles more than r²SCAN's do, so it probably exaggerates differences between layers. The slab's free faces can set its gap. The melt's height is fixed by an assumed volume for each oxide, which the added thickness mostly repeats.", "note": "This is one small glass. Its step scatters from glass to glass by 0.6 to 1.2 V, depending on the layer, so only the mean of many is a prediction. A state's shares are as the DFT code divides it among the atoms, and another division would give other shares.", "zero_of_the_shifts": "The blank only adds HfO₂ to HfO₂, which should shift nothing, yet its vacuum step lies 0.26 ± 0.05 V from that of the stack with no layer, for an unknown cause. So the zero of these shifts is unsure by about that much, and those from the blank were mostly more negative than the measured ones.", "threshold_shift_of_all_cells_V": {"mean": -0.759, "standard_error": 0.076, "cells": 128, "mean_from_the_stack_with_no_layer": -0.494}, "r2SCAN": {"vacuum_step_hafnia_less_silica_eV": -0.721, "slab_gap_eV": 3.964, "highest_filled_state_shares": {"Si": 0.0, "O": 0.95, "Hf": 0.04, "Ra": 0.0, "Th": 0.0}, "lowest_empty_state_shares": {"Si": 0.01, "O": 0.5, "Hf": 0.28, "Ra": 0.09, "Th": 0.13}, "threshold_shift_V": -1.361, "largest_force_left_eV_per_angstrom": 0.475, "dopants": {"Ra": {"effective_coordination_number": 6.29, "oxygen_bond_angstrom": 2.856, "share_of_its_oxygens_on_Si": 0.16, "share_of_its_oxygens_on_Hf": 0.88}, "Th": {"effective_coordination_number": 5.27, "oxygen_bond_angstrom": 2.303, "share_of_its_oxygens_on_Si": 0.38, "share_of_its_oxygens_on_Hf": 0.62}}, "Si_O_Si_bridges": 43, "oxygens_on_one_Si": 10, "O_O_bonds": 0}, "structure_from_the_learned_potentials": {"cell_angstrom": [10.5, 10.5, 30.0], "elements": "Si Si Si O O Si O Si O O O O O Si O Si O Si O O O Si O O Si O O O O O Si Si Si O Si Si O Si O O O O Si O Si O O O O O Si Si O O O Si Si O O O Si O O Si O O O O O O O O Hf O O O Hf O O O O O O O O O O O Hf Hf O O O O Hf O Hf Hf Hf Hf Hf O O O O Hf O Hf O Hf Hf O O O O Hf O O Hf O Hf Hf Hf O O Hf Hf O Hf Hf O O O O Hf O O O O O O O O O O Ra O O Th O O O Ra O Ra O Ra Th Th O Th O O O", "tags": "10000010011110101010001000001111110011000001101000111111111011110110100012221221221222211111122111212121121212221121112221122111221221211122122111111111111111111111", "positions_angstrom": [[3.893, 9.372, 12.63], [4.351, 6.326, 8.891], [2.448, 8.462, 8.042], [2.838, 4.144, 6.202], [7.627, 9.33, 5.344], [5.653, 1.527, 7.791], [5.216, 0.656, 9.075], [7.677, 0.293, 6.039], [6.146, 0.677, 6.472], [2.233, 4.454, 15.086], [3.375, 7.828, 12.484], [3.957, 6.331, 10.442], [7.226, 6.826, 14.671], [7.079, 5.138, 6.144], [8.84, 0.4, 14.666], [1.261, 4.443, 6.452], [0.486, 5.918, 10.149], [0.442, 7.311, 6.393], [3.796, 10.016, 11.12], [1.574, 8.473, 6.658], [0.241, 3.421, 5.651], [9.214, 2.897, 5.967], [5.451, 9.428, 13.052], [8.537, 1.519, 5.308], [8.112, 7.9, 5.974], [5.745, 7.101, 8.733], [7.882, 7.853, 7.595], [10.353, 6.924, 7.843], [8.859, 1.149, 9.848], [2.463, 4.052, 10.174], [0.246, 7.335, 9.381], [7.813, 0.454, 10.87], [8.291, 8.229, 10.787], [8.14, 7.857, 12.338], [7.291, 6.694, 8.584], [4.309, 4.074, 6.88], [4.527, 2.885, 11.419], [9.74, 0.329, 13.307], [3.362, 9.729, 8.39], [4.557, 2.524, 7.193], [8.149, 4.062, 5.583], [8.451, 0.153, 7.456], [8.473, 1.536, 8.325], [9.776, 8.327, 10.208], [3.788, 0.167, 9.64], [7.405, 5.312, 7.736], [1.536, 8.285, 9.354], [3.285, 7.091, 7.956], [7.002, 2.208, 8.394], [9.685, 7.836, 5.54], [6.133, 2.952, 11.658], [1.781, 5.173, 13.69], [7.861, 6.758, 10.099], [5.442, 6.19, 12.679], [10.117, 1.932, 12.996], [0.558, 2.954, 12.113], [3.045, 2.699, 10.847], [7.361, 9.476, 10.32], [8.612, 10.481, 12.194], [4.376, 4.826, 8.315], [3.989, 6.403, 12.04], [3.059, 5.243, 12.694], [6.84, 4.123, 10.828], [0.963, 4.426, 9.684], [0.984, 4.418, 8.071], [2.894, 1.515, 9.75], [6.56, 3.395, 13.199], [9.368, 2.627, 7.565], [0.314, 9.695, 13.316], [7.318, 6.586, 5.41], [1.026, 5.926, 5.814], [5.529, 4.662, 5.955], [1.402, 9.837, 20.614], [3.902, 6.547, 22.87], [6.389, 1.301, 24.629], [3.902, 10.047, 22.871], [4.256, 1.803, 19.476], [6.431, 6.548, 22.672], [1.184, 6.543, 22.693], [7.92, 7.193, 17.383], [6.388, 4.799, 24.626], [3.589, 1.294, 24.69], [6.287, 1.815, 15.354], [8.829, 8.295, 24.692], [1.143, 4.794, 24.649], [6.389, 8.304, 24.622], [9.158, 3.04, 22.877], [5.381, 6.236, 18.957], [6.342, 0.883, 17.107], [6.612, 10.267, 20.573], [0.286, 10.211, 18.912], [0.558, 6.907, 18.292], [5.885, 8.402, 20.646], [6.431, 10.054, 22.668], [2.44, 6.544, 24.272], [5.214, 1.17, 21.115], [0.528, 6.649, 20.367], [8.62, 5.873, 15.929], [10.276, 1.292, 23.172], [1.355, 6.034, 16.433], [7.682, 10.046, 24.257], [10.288, 4.762, 16.381], [1.185, 10.046, 22.691], [6.276, 9.601, 16.219], [0.251, 1.322, 21.0], [2.44, 3.043, 24.272], [4.921, 3.686, 20.166], [10.273, 4.792, 23.175], [10.363, 8.413, 21.08], [7.681, 6.545, 24.259], [2.44, 10.045, 24.273], [9.158, 10.043, 22.875], [8.683, 6.512, 19.96], [2.588, 3.019, 19.18], [6.433, 3.044, 22.669], [1.057, 3.249, 20.504], [7.449, 4.288, 16.414], [2.953, 5.249, 17.476], [7.681, 3.042, 24.258], [3.589, 8.294, 24.689], [5.02, 4.797, 23.153], [3.74, 4.991, 19.286], [9.382, 1.123, 19.26], [1.186, 3.039, 22.69], [3.904, 3.046, 22.873], [7.14, 7.41, 19.3], [1.515, 8.75, 14.683], [2.858, 0.35, 19.692], [5.019, 8.298, 23.151], [5.021, 1.297, 23.152], [4.849, 2.253, 17.596], [1.144, 8.296, 24.65], [8.827, 4.792, 24.69], [8.002, 9.349, 19.176], [10.274, 8.295, 23.174], [8.268, 1.355, 17.513], [10.295, 4.736, 21.043], [2.184, 8.069, 20.166], [1.145, 1.296, 24.649], [8.831, 1.291, 24.691], [10.312, 2.839, 18.937], [9.159, 6.544, 22.88], [3.588, 4.796, 24.687], [2.145, 5.244, 20.405], [0.05, 3.379, 10.604], [1.507, 2.127, 16.65], [6.665, 1.441, 11.372], [2.535, 7.695, 16.121], [7.543, 5.56, 12.419], [2.986, 9.886, 13.865], [5.536, 0.148, 18.856], [1.287, 6.617, 14.169], [4.969, 4.775, 15.606], [0.613, 4.326, 12.951], [7.585, 3.986, 20.274], [10.106, 7.44, 15.769], [3.842, 8.553, 18.206], [9.801, 8.692, 17.541], [7.13, 9.005, 14.28], [2.033, 2.296, 12.069], [8.122, 2.745, 14.923], [0.852, 9.905, 16.156], [7.962, 1.314, 20.548], [8.723, 4.759, 14.106]]}, "structure_after_r2SCAN": {"cell_angstrom": [10.5, 10.5, 30.0], "elements": "Si Si Si O O Si O Si O O O O O Si O Si O Si O O O Si O O Si O O O O O Si Si Si O Si Si O Si O O O O Si O Si O O O O O Si Si O O O Si Si O O O Si O O Si O O O O O O O O Hf O O O Hf O O O O O O O O O O O Hf Hf O O O O Hf O Hf Hf Hf Hf Hf O O O O Hf O Hf O Hf Hf O O O O Hf O O Hf O Hf Hf Hf O O Hf Hf O Hf Hf O O O O Hf O O O O O O O O O O Ra O O Th O O O Ra O Ra O Ra Th Th O Th O O O", "tags": "10000010011110101010001000001111110011000001101000111111111011110110100012221221221222211111122111212121121212221121112221122111221221211122122111111111111111111111", "positions_angstrom": [[3.827, 9.432, 12.628], [4.351, 6.326, 8.891], [2.448, 8.462, 8.042], [2.838, 4.144, 6.202], [7.627, 9.33, 5.344], [5.653, 1.527, 7.791], [5.207, 0.648, 9.06], [7.677, 0.293, 6.039], [6.146, 0.677, 6.472], [2.286, 4.563, 15.115], [3.376, 7.886, 12.41], [3.944, 6.323, 10.429], [7.198, 7.071, 14.729], [7.079, 5.138, 6.144], [8.731, 0.786, 14.792], [1.261, 4.443, 6.452], [0.473, 5.959, 10.149], [0.442, 7.311, 6.393], [3.746, 10.097, 11.118], [1.574, 8.473, 6.658], [0.241, 3.421, 5.651], [9.214, 2.897, 5.967], [5.38, 9.574, 13.078], [8.537, 1.519, 5.308], [8.112, 7.9, 5.974], [5.745, 7.101, 8.733], [7.882, 7.853, 7.595], [10.353, 6.924, 7.843], [8.867, 1.16, 9.857], [2.448, 4.108, 10.139], [0.237, 7.366, 9.38], [7.798, 0.521, 10.902], [8.289, 8.246, 10.784], [8.156, 7.873, 12.327], [7.291, 6.694, 8.584], [4.309, 4.074, 6.88], [4.535, 2.97, 11.278], [9.592, 0.569, 13.448], [3.362, 9.729, 8.39], [4.557, 2.524, 7.193], [8.149, 4.062, 5.583], [8.451, 0.153, 7.456], [8.473, 1.536, 8.325], [9.77, 8.373, 10.19], [3.764, 0.202, 9.628], [7.405, 5.312, 7.736], [1.531, 8.303, 9.346], [3.285, 7.091, 7.956], [7.002, 2.208, 8.394], [9.685, 7.836, 5.54], [6.134, 3.044, 11.602], [1.782, 5.259, 13.722], [7.886, 6.783, 10.076], [5.451, 6.295, 12.658], [10.148, 2.025, 12.953], [0.587, 3.03, 12.11], [3.047, 2.748, 10.771], [7.382, 9.526, 10.365], [8.463, 10.626, 12.331], [4.376, 4.826, 8.315], [3.985, 6.454, 12.028], [3.056, 5.308, 12.712], [6.897, 4.194, 10.756], [0.951, 4.471, 9.681], [0.984, 4.418, 8.071], [2.87, 1.558, 9.675], [6.434, 3.523, 13.124], [9.368, 2.627, 7.565], [0.039, 9.807, 13.584], [7.318, 6.586, 5.41], [1.026, 5.926, 5.814], [5.529, 4.662, 5.955], [1.764, 10.168, 20.632], [4.343, 6.91, 22.903], [6.83, 1.664, 24.662], [4.343, 10.409, 22.905], [4.58, 1.921, 19.382], [6.872, 6.91, 22.706], [1.625, 6.906, 22.727], [8.037, 7.801, 17.401], [6.829, 5.161, 24.66], [4.03, 1.656, 24.723], [6.72, 2.575, 15.705], [9.27, 8.658, 24.726], [1.584, 5.156, 24.683], [6.83, 8.666, 24.656], [9.599, 3.403, 22.911], [5.602, 6.609, 19.035], [6.43, 1.098, 16.951], [6.994, 10.669, 20.653], [0.61, 10.549, 18.957], [0.932, 6.832, 18.488], [6.149, 8.828, 20.79], [6.872, 10.417, 22.702], [2.881, 6.907, 24.306], [5.515, 1.547, 21.123], [1.338, 6.911, 20.529], [8.602, 6.338, 15.989], [10.717, 1.655, 23.206], [1.532, 6.055, 16.505], [8.123, 10.408, 24.29], [10.271, 4.943, 16.375], [1.626, 10.408, 22.725], [6.22, 9.907, 16.012], [0.705, 1.612, 21.055], [2.881, 3.405, 24.306], [5.534, 3.753, 19.266], [10.714, 5.154, 23.208], [10.85, 8.648, 21.065], [8.122, 6.908, 24.293], [2.881, 10.407, 24.307], [9.599, 10.406, 22.909], [8.691, 6.866, 19.942], [2.942, 3.185, 19.31], [6.874, 3.406, 22.703], [1.388, 3.516, 20.526], [7.638, 4.855, 16.904], [3.269, 5.381, 17.44], [8.122, 3.404, 24.292], [4.03, 8.657, 24.722], [5.461, 5.159, 23.187], [4.19, 5.178, 19.148], [9.608, 1.356, 19.309], [1.627, 3.401, 22.724], [4.345, 3.408, 22.907], [7.247, 7.823, 19.345], [1.385, 8.804, 14.783], [3.225, 0.465, 19.587], [5.46, 8.661, 23.184], [5.462, 1.659, 23.186], [4.523, 1.679, 17.272], [1.586, 8.658, 24.683], [9.268, 5.154, 24.724], [8.421, 9.764, 19.353], [10.715, 8.657, 23.208], [8.444, 1.68, 17.647], [10.768, 5.115, 21.062], [2.68, 8.389, 20.145], [1.586, 1.659, 24.683], [9.272, 1.654, 24.725], [10.564, 3.101, 19.027], [9.6, 6.907, 22.914], [4.028, 5.159, 24.721], [2.784, 5.44, 20.553], [0.037, 3.449, 10.615], [1.982, 1.918, 16.876], [6.632, 1.525, 11.277], [2.55, 7.748, 16.162], [7.541, 5.521, 12.481], [2.825, 9.898, 13.808], [6.082, 0.519, 18.875], [1.254, 6.702, 14.174], [5.164, 4.758, 15.322], [0.623, 4.372, 13.002], [8.038, 4.375, 20.17], [10.279, 7.633, 15.971], [4.139, 8.866, 17.975], [10.162, 8.698, 17.934], [7.196, 9.201, 14.157], [2.06, 2.365, 12.02], [8.781, 3.207, 15.851], [0.955, 9.993, 16.339], [8.38, 1.648, 20.752], [8.602, 4.924, 14.321]]}, "run_times": ["melt and quench of 2 cells with the learned potential PET-MAD, 64 runs (164 atoms): 2,146 to 8,077 s each on 4 vCPUs (AMD EPYC, Intel Xeon).", "r²SCAN relaxation, 128 runs (164 atoms): 296 to 2,464 s each on 16 vCPUs (AMD EPYC, Intel Xeon).", "HSE06 single point, 4 runs (164 atoms): 992 to 1,272 s each on 16 vCPUs (Intel Xeon)."]}